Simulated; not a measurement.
{"formula": "Ba2Mg4Sn3Sb", "space_group": "P-4m2", "property": "plasma frequency and Fermi velocity", "method": {"name": "r²SCAN", "program": "The DFT code and BoltzTraP2 26.3.1", "known_error": "In our tests on 28 metals, its plasma frequencies missed the measured ones by 13% in the median and were mostly too high, most of all in the magnets Fe and FeSn, at 1.7 and 2.6 times the measured."}, "notes": ["BoltzTraP2 interpolated the bands from 1176 irreducible k-points. The sums over the Fermi surface are at 300 K, without spin–orbit coupling. The plasma frequency is Drude's, unscreened. All electrons are taken to have one mean free path λ, which isn't calculated. Correlations that make electrons heavier are left out."], "values": {"plasma_frequency_eV": 4.08, "rms_fermi_velocity_1e5_m_per_s": 10.2, "resistivity_times_mean_free_path_1e-16_ohm_m2": 34.5, "lowest_plasma_frequency_eV": 0.43, "highest_plasma_frequency_eV": 4.99, "resistivity_times_mean_free_path_along_best_axis_1e-16_ohm_m2": 23.1, "resistivity_times_mean_free_path_along_worst_axis_1e-16_ohm_m2": null}, "structure": {"cell": {"a": 4.973, "c": 11.91}, "sites": [["Ba", "2g", 0, 0.5, 0.2531], ["Mg", "1a", 0, 0, 0], ["Mg", "1b", 0.5, 0.5, 0], ["Mg", "2g", 0, 0.5, 0.6301], ["Sn", "1c", 0.5, 0.5, 0.5], ["Sn", "2g", 0, 0.5, 0.865], ["Sb", "1d", 0, 0, 0.5]], "relaxed_in": "r²SCAN", "starting_structure": "a calculated one from the Alexandria database"}, "ground_state": {"method": "r²SCAN", "program": "dft", "energy_above_hull_meV_per_atom": 67, "magnetic_order": "none"}, "notes_on_the_results": {"notes": ["The plasma frequency is 4.99 eV in the ab plane and 0.43 along c, with a root mean square of 4.08. On their own k-mesh, these sums have 0.18 states per eV and atom at the Fermi level.", "The resistivity times λ is 23.1 × 10⁻¹⁶ Ω m² in the ab plane and 2000 along c, with a harmonic mean of 34.5. A product of over 999 isn't given as a value, since it is only rough, and the k-mesh's noise can make it far too low."]}, "run_times": {"this_property": ["r²SCAN single point with band energies (10 atoms, 144 k-points, bands at 40 k-points): 24 s on 4 vCPUs (AMD EPYC).", "r²SCAN single point with band energies, 8 runs (10 atoms, 144 k-points): from 9 s (bands at 84 k-points) to 66 s (bands at 1,176 k-points) on 16 vCPUs (AMD EPYC), summing to 4.5 min.", "BoltzTraP2, band interpolation and Boltzmann transport, 5 runs (10 atoms, 5 bands): from 6 s (40 irreducible k-points) to 15 s (1,176 irreducible k-points) on 4 vCPUs (AMD EPYC), summing to 44 s.", "Together these used 77 vCPU-minutes."]}}